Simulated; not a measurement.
{"formula": "Cu5Zn", "space_group": "C2/m", "property": "optical response and colour of a metal", "method": {"name": "r²SCAN", "program": "dft", "known_error": "In our tests on 21 metals, its reflectance near 633 nm missed the measured one by 4 percentage points in the median, but by 19 to 28 in copper, TiN and AuAl₂, and in an earlier test by 38 in VN."}, "notes": ["The spectrum is that of independent particles, without local fields or spin–orbit coupling. The free electrons' damping isn't calculated, but taken as 0.1 eV. The transitions between bands are smeared by 0.1 eV, and their lifetimes, which would smooth peaks and dips, are left out.", "A reflectance is a flat surface's at normal incidence, and the colour is that of its mirror reflection in daylight. They and ε are means over polarisations. The film is free-standing and has that mean ε, and the sunlight is AM1.5G. The sphere is far smaller than the wavelength, and a value for a range is a mean over photon energy.", "r²SCAN puts the filled d bands of Cu too high, so any transitions from them begin too low, in a true metal by some tenths of an eV.", "The lowest plasmon is taken as the first energy at which ε₁ rises through zero with an ε₂ under 2, or under 5 if that zero is sharp. The strongest peak of energy loss can lie far higher. Over 8 eV ε₁ often grazes zero, so the plasmon can be many eV wide, and another zero could have counted. Its energy hasn't been tested against measurement."], "values": {"unscreened_plasma_energy_of_free_electrons_eV": 9.02, "least_unscreened_plasma_energy_over_polarisations_eV": 8.74, "polarisation_of_plasmon_and_onset": "none, as they are those of the mean ε", "lowest_plasmon_eV": 10.44, "interband_onset_eV": null, "reflectance_percent": {"450 nm": 56, "550 nm": 69, "633 nm": 86, "650 nm": 90}, "permittivity_at_633_nm": {"ε1": -13, "ε2": 3.8}, "interband_ε2": {"0.5 eV": 16, "0.75 eV": 5.0, "1 eV": 2.9, "1.25 eV": 2.0, "1.5 eV": 1.5, "2 eV": 3.2, "3 eV": 5.8, "5 eV": 6.7}, "plasmonic_quality_−ε1/ε2_at_633_nm": 3.4, "colour_CIELAB": {"L*": 88, "a*": 5, "b*": 13, "C*": 14}, "sunlight_absorbed_by_an_opaque_piece_percent": 17, "daylight_through_a_10_nm_film_percent": 47, "width_of_hyperbolic_range_eV": 0.0, "absorption_of_a_small_sphere_in_water_um2_per_um3": {"400 to 700 nm": 30, "700 to 1350 nm": 0.63}, "mean_interband_ε2_from_800_to_2500_nm": 4.1}, "structure": {"cell": {"a": 8.071, "b": 3.611, "c": 5.104, "beta": 108.53}, "sites": [["Cu", "2a", 0, 0, 0], ["Cu", "4i", 0.3323, 0, 0.1641], ["Cu", "4i", 0.3334, 0, 0.6691], ["Zn", "2c", 0, 0, 0.5]], "relaxed_in": "r²SCAN", "starting_structure": "a calculated one from the Alexandria database"}, "ground_state": {"method": "r²SCAN", "program": "dft", "energy_above_hull_meV_per_atom": 1, "magnetic_order": "none"}, "notes_on_the_results": {"notes": ["The DFT code found the electrons' ground state again for the spectrum, with its own PAW datasets, at the structure that an earlier build had relaxed. The spectrum's ε₁ includes, at each photon energy, the part from the empty bands above those that are summed, and from the atoms' cores where their datasets allow that.", "The free electrons' plasma energy is 9.02 eV (9.2 at 14° from a, 9.1 along b and 8.7 at 32° from c). With the transitions between bands, the lowest plasmon lies at 10.44 eV, where the mean ε₁ rises through zero and ε₂, with the free electrons' part, is 1.7.", "Up to 8 eV, the mean ε₂ of the transitions between bands has a local peak of 7.7 at 3.8 eV. It is already over 1 at 0.3 eV, the lowest energy that is looked at, so no onset is given. A clear window, in which it stays under 1 just above the plasmon, is looked for only where the plasmon lies under 5 eV.", "Between 0.5 and 5 eV, a small sphere of it in water absorbs with its most prominent peak at 3.18 eV, where its cross-section for each volume is 57 μm² per μm³ and ε is −2.5 + 5.7i. By 5 eV that cross-section has risen further, to 77. The sphere's plasmon needs ε₁ near −3.5 and a small ε₂."]}, "run_times": {"this_property": ["r²SCAN single point with independent-particle optics (6 atoms, 972 k-points, 26 empty bands, k·p interpolation between the k-points): 96 s on 16 vCPUs (Intel Xeon)."]}}